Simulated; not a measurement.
{"formula": "Mg3Sb2", "space_group": "P-3m1", "property": "a calculation that gave no result", "of": "the cohesive energy", "method": {"name": "diffusion Monte Carlo on cohesion, starting from the crystal as relaxed in r²SCAN+rVV10", "program": "Quantum ESPRESSO 7.5", "in_general": "Fixed-node diffusion Monte Carlo on LDA's orbitals with ccECP pseudopotentials, extrapolated from two supercells and two time steps, without vibrations or spin–orbit coupling. In our tests this set-up missed twelve simple crystals' measurements without zero-point energy (Goldzak et al., 2022) by 0.05 eV per atom on average and 0.12 at most. r²SCAN's average was 0.06. This set-up missed some compounds of Ti or later groups' metals by up to 0.8. Quantum ESPRESSO gives the crystal's orbitals and size corrections, and QMCPACK its energy. The free atoms are QMCPACK's on PySCF's orbitals, or PySCF's alone for H, Li, Be, Na and Mg. Our own scripts extrapolate the energies."}, "notes": ["Its times may leave out other runs that it had begun."], "structure": {"cell": {"a": 4.554, "c": 7.216}, "sites": [["Mg", "1a", 0, 0, 0], ["Mg", "2d", "1/3", "2/3", 0.3666], ["Sb", "2d", "1/3", "2/3", 0.7721]], "relaxed_in": "r²SCAN+rVV10", "starting_structure": "a measured one from the Crystallography Open Database"}, "notes_on_the_results": {"notes": ["The calculation failed on Mg₃Sb₂ in P-3m1. It has almost no gap in LDA, whose orbitals this tool takes, and the tool is set up only for a clear one."]}, "run_times": {"this_calculation": ["Quantum ESPRESSO, LDA ground states without and with the KZK finite-size correction (5 atoms, 144 k-points, 100 Ry cutoff): 20 s on 16 vCPUs (AMD EPYC)."]}}